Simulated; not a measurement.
{"material": "amorphous SiO₂/largely crystalline HfO₂ with an oxide layer of 50% Mg and 50% W, at 3.6×10¹⁴ cations/cm²", "family": "thinner and thicker dipole layers between amorphous silica and largely crystalline hafnia", "design": {"dopant": "Mg", "codopant": "W", "share": 50, "cations": 4}, "added_cations_1e14_per_cm2": {"Mg": 1.81, "W": 1.81}, "method": "Learned potentials made this structure. NEP89 quenched the two films, and PET-MAD relaxed them, and then, with every mass set to 25 u, melted the middle of the stack at 5000 K, held it at 3200 K for 4.5 ps, cooled it to 1400 K in 9 ps and then to 100 K, and relaxed it. r²SCAN at 500 eV (PAW, Γ point, dipole correction) then relaxed it for up to 12 steps, towards 0.12 eV/Å. Atoms tagged 0 stayed where the potentials put them, and those tagged 2 moved as one body. The undoped stacks' and crystalline oxides' values were calculated beforehand in the DFT code, with the same PAW files. A threshold shift is the vacuum step of a blank, which is the same stack with a layer of HfO₂, less this stack's. The blank's layer has as many cations as this one. What HSE06 adds to the blank is taken from a blank with eight. No cell was tested for whether bonds still join the silica to the hafnia.", "check_against_measurements": "At this dose the method failed its check. With La, Al and Y, mean shifts from the blank were 0.165 V off, where predicting no shift gives 0.166, though the three came out in the measured order. From the stack with no layer, which wasn't the check's zero, they were 0.05 V off. The measured values were interpolated or scaled from other doses, and the other elements and quantities are unchecked at this one. Measured with Mg alone, in other stacks: −0.2 V (Ritzenthaler et al., ICICDT 2015) and −0.5 V (Sato et al., VLSI Symposium 2008), both at unknown doses. No measured shift was compared for W.", "limits": "There is no silicon channel, gate metal or fixed charge, and the layer was put at the interface by hand. The potentials have no explicit long-range electrostatics. PET-MAD's energies favour large dipoles more than r²SCAN's do, so it probably exaggerates differences between layers. The slab's free faces can set its gap. The melt's height is fixed by an assumed volume for each oxide, which the added thickness mostly repeats.", "note": "This is one small glass. Its step scatters from glass to glass by 0.6 to 1.2 V, depending on the layer, so only the mean of many is a prediction. A state's shares are as the DFT code divides it among the atoms, and another division would give other shares.", "zero_of_the_shifts": "The blank only adds HfO₂ to HfO₂, which should shift nothing, yet its vacuum step lies 0.21 ± 0.05 V from that of the stack with no layer, for an unknown cause. So the zero of these shifts is unsure by about that much, and those from the blank were mostly more negative than the measured ones.", "threshold_shift_of_all_cells_V": {"mean": -0.209, "standard_error": 0.069, "cells": 128, "mean_from_the_stack_with_no_layer": 0.004}, "r2SCAN": {"vacuum_step_hafnia_less_silica_eV": -1.455, "slab_gap_eV": 2.984, "highest_filled_state_shares": {"O": 0.95, "Si": 0.0, "Hf": 0.05, "Mg": 0.0, "W": 0.0}, "lowest_empty_state_shares": {"O": 0.37, "Si": 0.02, "Hf": 0.04, "Mg": 0.0, "W": 0.56}, "threshold_shift_V": -0.008, "largest_force_left_eV_per_angstrom": 0.096, "dopants": {"Mg": {"effective_coordination_number": 4.24, "oxygen_bond_angstrom": 2.014, "share_of_its_oxygens_on_Si": 0.67, "share_of_its_oxygens_on_Hf": 0.22}, "W": {"effective_coordination_number": 4.82, "oxygen_bond_angstrom": 1.838, "share_of_its_oxygens_on_Si": 0.3, "share_of_its_oxygens_on_Hf": 0.5}}, "Si_O_Si_bridges": 43, "oxygens_on_one_Si": 11, "O_O_bonds": 0}, "structure_from_the_learned_potentials": {"cell_angstrom": [10.5, 10.5, 28.0], "elements": "O Si O Si O O Si Si O Si O Si O O O O Si O O O O Si Si O O O Si O O O O O Si O O O O Si O O O O Si O O Si Si Si O O O Si O O Si O O O O O O Si Si O O O O O Si Si Si Si O O O O O Hf O Hf O Hf O O O O Hf O O O Hf O O O Hf Hf O O O O O Hf O O O Hf O O O O O Hf Hf Hf Hf Hf Hf O O Hf O O O O Hf Hf O Hf O O Hf O Hf O O O O Hf Hf Hf O O O O O Mg O Mg O O O O O O W W", "tags": "110001111000001110101000011001101010100010010100000011001001111111111100121211121111221212211211111221221222122112122122212212122222111122121211111111111111", "positions_angstrom": [[3.785, 8.344, 17.165], [6.813, 2.131, 11.238], [5.775, 4.204, 5.585], [0.482, 7.724, 6.228], [7.397, 4.171, 7.595], [2.738, 3.414, 9.868], [5.902, 9.706, 11.228], [5.224, 7.892, 16.604], [2.525, 4.218, 14.335], [7.151, 4.893, 6.148], [1.87, 5.605, 8.463], [2.647, 4.184, 8.474], [4.549, 8.046, 6.486], [10.038, 4.964, 7.46], [6.862, 2.656, 9.7], [7.327, 5.72, 10.726], [6.044, 6.607, 9.993], [0.224, 9.252, 5.684], [7.889, 7.52, 9.356], [6.677, 8.81, 7.599], [6.652, 9.489, 12.77], [1.114, 0.074, 6.136], [10.056, 5.0, 5.828], [2.691, 8.866, 8.389], [0.391, 0.531, 7.504], [0.3, 3.238, 11.224], [1.934, 3.406, 11.265], [0.072, 7.45, 7.804], [1.223, 1.496, 5.355], [10.002, 5.974, 9.907], [5.814, 0.929, 11.52], [8.544, 4.627, 5.324], [3.021, 8.977, 10.074], [0.797, 4.043, 5.348], [2.418, 2.005, 11.967], [3.434, 2.932, 5.639], [7.078, 10.016, 10.103], [5.918, 7.465, 7.117], [4.088, 4.281, 7.738], [10.306, 6.548, 5.346], [2.068, 10.488, 13.626], [8.363, 1.619, 7.69], [0.286, 5.98, 8.484], [8.376, 1.991, 11.716], [2.669, 10.062, 6.19], [6.239, 2.95, 14.059], [9.507, 0.617, 8.312], [7.537, 9.067, 8.944], [5.611, 6.534, 8.409], [2.092, 7.518, 6.176], [8.942, 9.605, 8.417], [4.738, 3.371, 6.542], [6.332, 3.284, 12.394], [9.903, 1.29, 9.712], [7.131, 2.637, 8.079], [1.788, 3.089, 7.602], [9.057, 7.619, 11.795], [5.706, 2.26, 7.312], [6.842, 6.506, 6.18], [5.525, 1.533, 14.273], [4.412, 9.706, 10.44], [9.892, 1.861, 11.198], [3.495, 6.086, 11.5], [5.898, 7.911, 10.938], [2.337, 4.947, 11.723], [4.824, 5.592, 10.634], [2.943, 7.464, 10.817], [1.965, 9.946, 10.892], [1.735, 0.503, 12.131], [8.704, 6.726, 10.562], [1.808, 2.898, 5.964], [3.081, 8.616, 6.824], [3.152, 4.722, 16.607], [1.961, 8.972, 22.672], [3.05, 0.836, 16.485], [5.461, 8.97, 22.668], [7.888, 5.758, 16.574], [2.046, 7.672, 16.559], [5.408, 0.101, 18.983], [3.712, 2.573, 22.234], [5.063, 2.54, 18.23], [0.222, 2.007, 18.614], [9.22, 7.656, 18.298], [5.049, 6.389, 15.915], [3.714, 4.043, 20.843], [7.214, 4.041, 20.852], [6.528, 10.394, 14.64], [1.97, 6.53, 22.617], [0.892, 9.195, 16.186], [0.211, 4.045, 20.856], [7.211, 2.568, 22.239], [0.692, 6.113, 16.543], [2.389, 2.595, 18.62], [8.961, 6.528, 22.624], [3.562, 0.943, 18.421], [1.02, 4.202, 15.757], [0.376, 2.295, 15.188], [7.347, 5.738, 13.725], [2.059, 5.239, 19.074], [1.965, 3.721, 22.664], [7.215, 1.316, 20.653], [7.335, 6.398, 18.528], [3.72, 6.571, 20.658], [0.204, 1.319, 20.658], [8.546, 0.11, 14.568], [5.464, 5.16, 21.14], [0.209, 9.291, 20.858], [7.214, 6.569, 20.662], [1.3, 7.801, 18.437], [3.71, 9.291, 20.852], [8.959, 3.72, 22.672], [0.199, 6.002, 18.525], [8.814, 1.696, 15.906], [3.713, 7.822, 22.245], [1.468, 0.54, 15.447], [0.211, 7.824, 22.252], [8.961, 5.161, 21.148], [9.096, 0.047, 19.088], [5.463, 1.277, 22.604], [7.212, 7.821, 22.248], [3.71, 1.316, 20.652], [10.47, 0.734, 17.05], [7.214, 9.288, 20.854], [5.463, 6.527, 22.618], [10.426, 9.308, 18.231], [0.21, 2.573, 22.242], [7.066, 0.77, 16.595], [5.462, 10.404, 21.135], [0.214, 6.572, 20.666], [8.959, 8.972, 22.676], [1.96, 10.408, 21.141], [5.459, 3.719, 22.665], [6.825, 1.482, 18.467], [5.267, 4.157, 14.533], [5.542, 5.235, 18.936], [8.635, 2.368, 17.905], [1.96, 1.281, 22.609], [8.96, 10.408, 21.142], [3.743, 4.228, 18.466], [1.964, 5.161, 21.142], [4.285, 6.039, 12.974], [8.958, 1.278, 22.615], [1.682, 0.087, 18.966], [0.327, 3.783, 17.602], [0.106, 0.754, 12.152], [6.118, 5.263, 12.307], [5.66, 8.868, 15.411], [8.649, 8.942, 13.103], [2.715, 6.844, 14.823], [7.679, 2.965, 14.816], [8.927, 5.192, 19.086], [9.963, 4.894, 14.612], [8.993, 7.707, 14.704], [6.327, 7.876, 17.761], [8.576, 6.015, 14.937], [3.84, 5.403, 14.803]]}, "structure_after_r2SCAN": {"cell_angstrom": [10.5, 10.5, 28.0], "elements": "O Si O Si O O Si Si O Si O Si O O O O Si O O O O Si Si O O O Si O O O O O Si O O O O Si O O O O Si O O Si Si Si O O O Si O O Si O O O O O O Si Si O O O O O Si Si Si Si O O O O O Hf O Hf O Hf O O O O Hf O O O Hf O O O Hf Hf O O O O O Hf O O O Hf O O O O O Hf Hf Hf Hf Hf Hf O O Hf O O O O Hf Hf O Hf O O Hf O Hf O O O O Hf Hf Hf O O O O O Mg O Mg O O O O O O W W", "tags": "110001111000001110101000011001101010100010010100000011001001111111111100121211121111221212211211111221221222122112122122212212122222111122121211111111111111", "positions_angstrom": [[3.312, 8.232, 17.032], [6.739, 2.126, 11.21], [5.775, 4.204, 5.585], [0.482, 7.724, 6.228], [7.397, 4.171, 7.595], [2.718, 3.391, 9.86], [5.797, 9.689, 11.171], [4.768, 7.802, 16.488], [2.173, 4.104, 14.142], [7.151, 4.893, 6.148], [1.87, 5.605, 8.463], [2.647, 4.184, 8.474], [4.549, 8.046, 6.486], [10.038, 4.964, 7.46], [6.822, 2.662, 9.682], [7.217, 5.705, 10.69], [5.942, 6.584, 9.985], [0.224, 9.252, 5.684], [7.913, 7.54, 9.366], [6.677, 8.81, 7.599], [6.425, 9.383, 12.719], [1.114, 0.074, 6.136], [10.056, 5.0, 5.828], [2.691, 8.866, 8.389], [0.391, 0.531, 7.504], [0.214, 3.25, 11.183], [1.845, 3.396, 11.219], [0.072, 7.45, 7.804], [1.223, 1.496, 5.355], [9.963, 5.961, 9.895], [5.776, 0.902, 11.488], [8.544, 4.627, 5.324], [2.93, 9.002, 10.05], [0.797, 4.043, 5.348], [2.316, 1.987, 11.924], [3.434, 2.932, 5.639], [7.022, 9.997, 10.092], [5.918, 7.465, 7.117], [4.088, 4.281, 7.738], [10.306, 6.548, 5.346], [1.92, 10.382, 13.525], [8.363, 1.619, 7.69], [0.286, 5.98, 8.484], [8.292, 2.043, 11.714], [2.669, 10.062, 6.19], [5.898, 2.861, 13.963], [9.507, 0.617, 8.312], [7.537, 9.067, 8.944], [5.611, 6.534, 8.409], [2.092, 7.518, 6.176], [8.942, 9.605, 8.417], [4.738, 3.371, 6.542], [6.139, 3.244, 12.33], [9.858, 1.288, 9.717], [7.131, 2.637, 8.079], [1.788, 3.089, 7.602], [8.935, 7.509, 11.855], [5.706, 2.26, 7.312], [6.842, 6.506, 6.18], [5.176, 1.443, 14.133], [4.298, 9.743, 10.454], [9.802, 1.884, 11.191], [3.33, 6.106, 11.433], [5.781, 7.921, 10.836], [2.17, 4.974, 11.601], [4.684, 5.607, 10.594], [2.819, 7.5, 10.785], [1.831, 9.967, 10.801], [1.62, 0.49, 12.063], [8.638, 6.681, 10.556], [1.808, 2.898, 5.964], [3.081, 8.616, 6.824], [2.719, 4.585, 16.433], [1.436, 8.714, 22.458], [2.589, 0.688, 16.309], [4.936, 8.712, 22.454], [7.52, 5.55, 16.41], [1.591, 7.496, 16.409], [4.922, -0.122, 18.77], [3.187, 2.315, 22.02], [4.555, 2.32, 18.07], [-0.206, 1.841, 18.441], [8.746, 7.426, 18.098], [4.625, 6.282, 15.826], [3.189, 3.784, 20.629], [6.689, 3.783, 20.638], [6.144, 10.294, 14.545], [1.445, 6.271, 22.402], [0.472, 9.025, 15.992], [-0.314, 3.787, 20.641], [6.686, 2.31, 22.024], [0.231, 5.928, 16.316], [1.884, 2.374, 18.43], [8.436, 6.27, 22.409], [3.08, 0.704, 18.24], [0.61, 4.021, 15.51], [-0.007, 2.12, 14.983], [7.014, 5.766, 13.638], [1.525, 4.99, 18.862], [1.44, 3.463, 22.45], [6.69, 1.058, 20.438], [6.823, 6.159, 18.316], [3.195, 6.313, 20.444], [-0.321, 1.061, 20.443], [8.198, -0.01, 14.498], [4.939, 4.902, 20.926], [-0.316, 9.033, 20.644], [6.689, 6.311, 20.447], [0.804, 7.582, 18.248], [3.185, 9.032, 20.637], [8.434, 3.462, 22.458], [-0.319, 5.784, 18.294], [8.431, 1.571, 15.809], [3.188, 7.564, 22.03], [1.05, 0.366, 15.251], [-0.314, 7.566, 22.037], [8.436, 4.903, 20.934], [8.54, -0.253, 18.868], [4.938, 1.019, 22.39], [6.687, 7.563, 22.034], [3.185, 1.058, 20.438], [10.037, 0.584, 16.888], [6.689, 9.03, 20.639], [4.938, 6.268, 22.403], [9.926, 9.102, 18.032], [-0.315, 2.315, 22.028], [6.643, 0.641, 16.431], [4.938, 10.146, 20.921], [-0.311, 6.313, 20.452], [8.434, 8.714, 22.462], [1.435, 10.15, 20.926], [4.934, 3.461, 22.45], [6.34, 1.282, 18.301], [4.906, 4.061, 14.41], [5.036, 5.008, 18.724], [8.181, 2.156, 17.838], [1.435, 1.023, 22.394], [8.435, 10.15, 20.927], [3.24, 4.01, 18.282], [1.44, 4.903, 20.928], [4.063, 6.024, 12.921], [8.433, 1.02, 22.401], [1.202, -0.149, 18.775], [-0.171, 3.572, 17.328], [0.001, 0.771, 12.142], [5.885, 5.194, 12.229], [5.199, 8.799, 15.31], [8.368, 8.819, 13.132], [2.321, 6.722, 14.652], [7.308, 2.884, 14.759], [8.417, 4.963, 18.886], [9.596, 4.736, 14.354], [8.709, 7.61, 14.725], [5.881, 7.723, 17.634], [8.278, 5.906, 14.824], [3.465, 5.302, 14.674]]}, "run_times": ["melt and quench of 2 cells with the learned potential PET-MAD, 64 runs (156 atoms): 2,168 to 6,032 s each on 4 vCPUs (AMD EPYC, Intel Xeon).", "r²SCAN relaxation, 128 runs (156 atoms): 76 to 901 s each on 16 vCPUs (AMD EPYC, Intel Xeon).", "HSE06 single point, 4 runs (156 atoms): 387 to 695 s each on 16 vCPUs (AMD EPYC)."]}